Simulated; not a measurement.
{"formula": "La2MnIr3Si4", "space_group": "P-4m2", "property": "magnetic ground state among collinear orders", "method": {"name": "r²SCAN", "program": "dft", "known_error": "On metals of V to Ni other than oxides and halides in our tests, it told rightly whether a magnet has a net moment or is an antiferromagnet in 82 of 96, made strong magnets' net moments 14% too large on average, and gave moments to 13 of 22 that have no magnetic order. Its competing phases and elements may have used any of our builds. Put on one zero, their energies agreed within 0.13 meV per atom in nine of ten, but about one magnetic run in fifty ended in another state."}, "notes": ["The moments are spins alone, and a site's is that within a sphere whose radius is about 0.4 of its atom's shortest bond.", "A label such as Si3 counts that element's sites, in the structure's order.", "The values with spin–orbit coupling rest on a further run, with no atom moved and the spins started along c. All the others leave it out.", "Plain r²SCAN's moments in the antiferromagnetic metals that we tested were about right where the measured ones are large, but 1 to 2 μB too high where those are about 2 μB or less. Plain r²SCAN also gives moments, small or large, to many metals that have no magnetic order."], "caution": "Some of these results are doubtful; see the notes after them.", "values": {"magnetic_order": "antiferromagnetic", "kind_of_order_is_decided_in_this_method": true, "net_moment_μB_per_formula_unit": 0.0, "site_moments_μB": {"Mn": [3.4, -3.4], "Si3": [0.06, -0.06, 0.0]}, "with_spin_orbit": {"sizes_of_spin_moments_μB": {"Mn": 3.39}}, "without_it_on_the_same_k_points": {"sizes_of_spin_moments_μB": {"Mn": 3.4}}, "list_of_orders": [{"order": "the ground state's order (spins opposed in half of the Mn–Mn pairs at 4.21 Å and all at 10.10 Å)", "energy_meV_per_magnetic_atom": -43}, {"order": "spins opposed in half of the Mn–Mn pairs at 4.21 Å and half at 10.10 Å", "energy_meV_per_magnetic_atom": -41}, {"order": "spins opposed in half of the Mn–Mn pairs at 4.21 Å and none at 10.10 Å", "energy_meV_per_magnetic_atom": -39}, {"order": "parallel spins", "energy_meV_per_magnetic_atom": 0}, {"order": "spins opposed in all of the Mn–Mn pairs at 4.21 Å and all at 10.10 Å", "energy_meV_per_magnetic_atom": 115}]}, "structure": {"cell": {"a": 4.193, "c": 10.144}, "sites": [["La", "2g", 0, 0.5, 0.256], ["Mn", "1a", 0, 0, 0], ["Ir", "1b", 0.5, 0.5, 0], ["Ir", "2g", 0, 0.5, 0.622], ["Si", "1c", 0.5, 0.5, 0.5], ["Si", "1d", 0, 0, 0.5], ["Si", "2g", 0, 0.5, 0.8657]], "relaxed_in": "r²SCAN", "starting_structure": "a calculated one from the Alexandria database"}, "ground_state": {"method": "r²SCAN", "program": "dft", "energy_above_hull_meV_per_atom": 50}, "notes_on_the_results": {"notes": ["By their coarse meshes of k-points, the list's energies can be several meV off.", "Spins are opposed in half of the Mn–Mn pairs at 4.19 Å and in all at 5.93 Å. The spins form alternating (101) layers, 3.9 Å apart.", "This is the lowest state found from seven collinear starts. The list's distances and energies, per Mn, are from rougher runs with fewer k-points, on the structure relaxed from parallel spins. With the two compared states relaxed and with the full k-points, this state lies 52 meV per Mn below parallel spins. The list leaves out further states, from +8.8 up."]}}